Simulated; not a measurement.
{"formula": "SrIr2SnSb", "space_group": "P4/nmm", "property": "Mössbauer parameters", "of": {"nucleus": "119Sn"}, "method": {"name": "r²SCAN", "program": "dft", "known_error": "In our tests its isomer shifts missed 27 measured ones by 0.12 mm/s on average, and its splittings were typically a quarter off, and too large for tin(II)."}, "notes": ["The parameters are for atoms at rest. Velocities are for the γ ray of 23.87 keV. The splitting has the sign of eQVzz, for the excited level's tabulated quadrupole moment Q of −132 mb (Stone, IAEA, INDC(NDS)-0833, 2021).", "The isomer shift is against CaSnO₃ or SnO₂, from the density at the nucleus by a straight line that is fitted to the measured shifts of 27 sites. How well it ranks similar crystals hasn't been tested.", "Spin–orbit coupling is left out, which can move the gradients at and beside Ir, Sn and Sb. In our tests it moved some heavy elements' by next to nothing, and Bi's in Bi₂Se₃ by over half."], "structure": {"origin_choice": 2, "cell": {"a": 4.441, "c": 11.115}, "sites": [["Sr", "2c", 0.25, 0.25, 0.2495], ["Ir", "2a", 0.75, 0.25, 0], ["Ir", "2c", 0.25, 0.25, 0.6343], ["Sn", "2b", 0.75, 0.25, 0.5], ["Sb", "2c", 0.25, 0.25, 0.8684]], "relaxed_in": "r²SCAN", "starting_structure": "a calculated one from the Open Quantum Materials Database"}, "values": {"sites": {"Sn": {"isomer_shift_mm_per_s": 1.57, "quadrupole_splitting_mm_per_s": 0.74, "Vzz_1e21_V_per_m2": -8.92, "asymmetry": 0, "Vzz_axis": "along c"}}}, "ground_state": {"method": "r²SCAN", "program": "dft", "energy_above_hull_meV_per_atom": 17, "magnetic_order": "none"}, "notes_on_the_results": {"notes": ["By Löwdin's projections, Sn's valence shell holds 1.30 s and 2.67 p electrons, of which the p orbital along the axis of Vzz holds 0.99 electrons, and the two across it 0.84 each on average. These counts move charge from anions to cations, so they compare only between sites with like neighbours, and to about 0.03 electron. In our tests an imbalance of under 0.2 electron followed the gradient poorly. In a few test crystals an s electron was worth about +3.6 mm/s of shift, and a p electron −0.4."]}, "run_times": {"this_property": ["r²SCAN single point with electric field gradients (10 atoms, 1,690 k-points): 18 s on 16 vCPUs (AMD EPYC).", "r²SCAN single point with electric field gradients (10 atoms, 784 k-points): 33 s on 4 vCPUs (AMD EPYC).", "r²SCAN single point (10 atoms, 384 k-points): 29 s on 4 vCPUs (AMD EPYC).", "Together these used 8.9 vCPU-minutes."]}}